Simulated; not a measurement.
{"material": "amorphous AlPrO₃ on GaN", "family": "amorphous insulators on GaN and silicon carbide", "design": {"channel": "GaN", "host": "Al", "guest": "Pr", "share": 0.5, "nitrogen": 0}, "what": "one cell of amorphous AlPrO₃", "formula": "Al21Pr21O63", "method": "Quenched from the melt with the learned potential PET-MAD, which also gave the vibrations, and relaxed with its cell in r²SCAN (our DFT code). The gap with vibrations is from one snapshot, so its difference from the gap at rest is noisy. A gap is at Γ. It passes over one filled level for every 20 anions, and up to as many empty ones that are spread over fewer than ten atoms. The optical permittivity is from r²SCAN in VASP.", "check_against_measurements": {"summary": "Barriers for holes were compared with 18 photoemission values from three groups, mostly of simple oxides on GaN. A change of insulator within one group's values was 0.63 eV off, against 1.03 eV for predicting no change, but among the metal oxides alone it was hardly better than predicting no change. Barriers for electrons failed the same check (1.6 eV off, no better than no change), and oxynitrides, the interface's own dipole and the other properties are unchecked.", "properties": {"barrier for holes": {"bar": "missed, with an error in a change of 0.63 eV, where 0.5 was allowed and predicting no change gives 1.03", "least_change_taken_as_resolved": "0.65 eV"}}, "failed": {"barrier for electrons": "an error in a change of 1.63 eV, against a bar of 0.50 and 1.60 for predicting no change"}}, "known_limit": "Against 12 measured cases on GaN and SiC, ten of this method's conduction edges were within about 0.8 eV, as often high as low. MgO's was about 3 eV too low, and that of an oxide of Al and Ti 1.5 eV too high. So a change in the barrier for electrons between insulators was no better than predicting none. Where our DFT code holds a lanthanide's 4f shell in the core, it uses pslibrary's PAW files with an added f projector. That projector was set by agreement with VASP, so a repeat in VASP isn't wholly independent.", "caveats": ["The learned potential treated Pr as La. DFT has Pr with its 4f shell in the core, so the edges leave out any 4f levels.", "By our own rule, a cell is partly crystallised if its cations' strongest Bragg peak is over half a perfect crystal's. Glassy ones have 0.15 to 0.4 of it, and some lie between.", "The hybrid's gaps of these glasses can miss those of real films by about 2 eV either way. Silica's is 9.9 eV against a measured 8.9 (Afanas'ev and Stesmans, 2000), and MgO's barriers on GaN are 2.3 eV for holes and 0.1 for electrons, against a measured 1.2 and 2.8 (Supardan and colleagues, 2019)."], "quench_ps": 13.8, "partly_crystallised": false, "density_g_cm3": 4.846, "optical_permittivity_zz": 3.395, "gap_ev": {"r2scan": 4.023, "hse06": 5.0, "dielectric_dependent_pbe0": 6.139, "dielectric_dependent_pbe0_with_vibrations": 6.04}, "cations": {"Al": {"anions_around": 4.048, "median_bond_angstrom": 1.767}, "Pr": {"anions_around": 6.857, "median_bond_angstrom": 2.485}}, "largest_force_left_ev_angstrom": 0.05, "structure_from_learned_potential": {"lattice_angstrom": [[11.657, 0.0, 0.0], [0.0, 11.657, 0.0], [0.0, 0.0, 11.657]], "sites_fractional": [["O", 0.0627, 0.7824, 0.9363], ["Pr", 0.3061, 0.237, 0.7591], ["O", 0.7095, 0.3476, 0.9844], ["O", 0.9552, 0.7594, 0.1484], ["O", 0.4713, 0.7905, 0.1624], ["O", 0.6724, 0.6502, 0.6001], ["Al", 0.0592, 0.5782, 0.6337], ["Al", 0.3026, 0.5098, 0.7611], ["Pr", 0.1629, 0.2645, 0.2071], ["Al", 0.346, 0.0133, 0.2854], ["Al", 0.0154, 0.786, 0.5087], ["Al", 0.5716, 0.7062, 0.4981], ["Al", 0.2373, 0.1777, 0.453], ["O", 0.5542, 0.8572, 0.5018], ["O", 0.0657, 0.285, 0.0377], ["O", 0.9057, 0.5096, 0.3521], ["Al", 0.8699, 0.4019, 0.6437], ["O", 0.3329, 0.6122, 0.0622], ["O", 0.7512, 0.3918, 0.5544], ["Pr", 0.1637, 0.9812, 0.9958], ["O", 0.5298, 0.9987, 0.8726], ["O", 0.1406, 0.4774, 0.2846], ["Pr", 0.8262, 0.709, 0.9752], ["Al", 0.2273, 0.5413, 0.1727], ["O", 0.6984, 0.4, 0.2501], ["O", 0.9116, 0.9958, 0.3744], ["O", 0.1957, 0.7957, 0.1332], ["O", 0.34, 0.0696, 0.4262], ["O", 0.0893, 0.2685, 0.7865], ["Pr", 0.8112, 0.6856, 0.2926], ["Pr", 0.813, 0.0415, 0.1971], ["Al", 0.3276, 0.7595, 0.2084], ["O", 0.3398, 0.8635, 0.9194], ["Pr", 0.928, 0.1789, 0.9424], ["O", 0.9824, 0.0946, 0.6075], ["O", 0.8656, 0.7895, 0.5384], ["O", 0.0274, 0.0335, 0.8674], ["O", 0.2884, 0.4217, 0.8856], ["Al", 0.3561, 0.471, 0.0105], ["O", 0.1521, 0.5442, 0.7477], ["Pr", 0.4756, 0.7182, 0.9543], ["O", 0.1142, 0.5297, 0.506], ["Pr", 0.4626, 0.1178, 0.0439], ["Pr", 0.519, 0.2338, 0.3708], ["O", 0.5043, 0.4771, 0.0046], ["Pr", 0.0678, 0.4375, 0.9149], ["O", 0.0927, 0.9132, 0.4837], ["Al", 0.0185, 0.046, 0.4713], ["O", 0.6559, 0.8003, 0.9322], ["O", 0.9742, 0.3279, 0.568], ["Al", 0.6564, 0.949, 0.9377], ["O", 0.2916, 0.4039, 0.1283], ["O", 0.7123, 0.149, 0.3652], ["Pr", 0.2043, 0.7554, 0.7966], ["O", 0.2977, 0.8722, 0.3122], ["O", 0.4214, 0.0805, 0.697], ["O", 0.1958, 0.2057, 0.5918], ["O", 0.6279, 0.9821, 0.0829], ["O", 0.0761, 0.7285, 0.6323], ["O", 0.8583, 0.3405, 0.7838], ["Al", 0.5727, 0.8996, 0.2009], ["O", 0.3033, 0.8946, 0.7048], ["O", 0.6273, 0.6535, 0.368], ["O", 0.8282, 0.225, 0.1413], ["O", 0.4989, 0.2555, 0.8788], ["O", 0.111, 0.5726, 0.0724], ["Al", 0.7014, 0.3056, 0.1329], ["Pr", 0.3603, 0.8765, 0.5242], ["Al", 0.7779, 0.4297, 0.8733], ["Pr", 0.0784, 0.8972, 0.2708], ["O", 0.6435, 0.4524, 0.8045], ["O", 0.0309, 0.7099, 0.3776], ["Al", 0.8123, 0.6851, 0.6433], ["Pr", 0.5543, 0.5435, 0.2261], ["O", 0.2771, 0.0839, 0.1698], ["Al", 0.5721, 0.3782, 0.9179], ["O", 0.9079, 0.5537, 0.6508], ["Al", 0.0455, 0.5539, 0.3739], ["O", 0.3597, 0.4278, 0.6523], ["O", 0.3123, 0.6246, 0.2767], ["O", 0.4972, 0.4322, 0.3977], ["Al", 0.0539, 0.2259, 0.6449], ["Pr", 0.6031, 0.1451, 0.7218], ["O", 0.3063, 0.088, 0.8999], ["Al", 0.0799, 0.7186, 0.0704], ["O", 0.7356, 0.0162, 0.653], ["O", 0.8766, 0.5244, 0.9281], ["O", 0.4298, 0.6569, 0.5219], ["O", 0.5634, 0.2451, 0.1464], ["O", 0.0106, 0.0275, 0.1295], ["O", 0.1066, 0.1347, 0.3831], ["Pr", 0.31, 0.4927, 0.4447], ["O", 0.7795, 0.0283, 0.9011], ["O", 0.3678, 0.6355, 0.8042], ["O", 0.7023, 0.8784, 0.2753], ["Pr", 0.5676, 0.4568, 0.5998], ["Pr", 0.8288, 0.3283, 0.3858], ["Al", 0.3835, 0.9794, 0.8124], ["O", 0.2942, 0.2906, 0.373], ["O", 0.4911, 0.0163, 0.2553], ["O", 0.7112, 0.638, 0.132], ["Pr", 0.8952, 0.9445, 0.7432], ["O", 0.8377, 0.7545, 0.773], ["O", 0.5477, 0.2547, 0.5667], ["Pr", 0.7194, 0.9677, 0.4674]]}, "structure_after_r2scan": {"lattice_angstrom": [[11.264, -0.001, -0.382], [-0.001, 11.632, 0.06], [-0.382, 0.06, 11.87]], "sites_fractional": [["O", 0.0541, 0.8125, 0.9398], ["Pr", 0.3297, 0.2461, 0.7365], ["O", 0.743, 0.3643, 0.0007], ["O", 0.9562, 0.7652, 0.141], ["O", 0.4616, 0.7869, 0.1713], ["O", 0.6718, 0.6552, 0.6037], ["Al", 0.0614, 0.5728, 0.627], ["Al", 0.3061, 0.5144, 0.7707], ["Pr", 0.1076, 0.2651, 0.2071], ["Al", 0.3416, 0.0209, 0.2796], ["Al", 0.0218, 0.7897, 0.5007], ["Al", 0.5648, 0.7123, 0.4979], ["Al", 0.2365, 0.1888, 0.4385], ["O", 0.5418, 0.8629, 0.5103], ["O", 0.0515, 0.2669, 0.0227], ["O", 0.8812, 0.5236, 0.3537], ["Al", 0.8659, 0.3983, 0.6525], ["O", 0.4268, 0.5598, 0.064], ["O", 0.7344, 0.3841, 0.5699], ["Pr", 0.1669, 0.002, 0.9934], ["O", 0.5214, 0.9875, 0.8577], ["O", 0.1136, 0.4851, 0.273], ["Pr", 0.8341, 0.7126, 0.9667], ["Al", 0.2093, 0.5325, 0.17], ["O", 0.6625, 0.3728, 0.2507], ["O", 0.9123, 0.9818, 0.3813], ["O", 0.1995, 0.8148, 0.1387], ["O", 0.3512, 0.0871, 0.415], ["O", 0.1239, 0.2814, 0.7657], ["Pr", 0.8073, 0.7078, 0.2826], ["Pr", 0.7909, 0.0626, 0.2234], ["Al", 0.3232, 0.7679, 0.2284], ["O", 0.3223, 0.873, 0.926], ["Pr", 0.8865, 0.1599, 0.9697], ["O", 0.0034, 0.0873, 0.6087], ["O", 0.8683, 0.7919, 0.5345], ["O", 0.0161, 0.0596, 0.8734], ["O", 0.3089, 0.4133, 0.8839], ["Al", 0.3694, 0.4272, 0.0242], ["O", 0.1502, 0.5427, 0.7502], ["Pr", 0.4699, 0.7267, 0.9698], ["O", 0.1056, 0.5242, 0.4992], ["Pr", 0.4928, 0.1218, 0.0202], ["Pr", 0.5133, 0.2477, 0.3991], ["O", 0.4941, 0.3373, 0.0374], ["Pr", 0.0824, 0.4157, 0.9047], ["O", 0.1124, 0.9129, 0.4794], ["Al", 0.0256, 0.0412, 0.4741], ["O", 0.6505, 0.7803, 0.9073], ["O", 0.9634, 0.3231, 0.5716], ["Al", 0.6503, 0.9274, 0.9223], ["O", 0.2544, 0.3998, 0.1144], ["O", 0.7032, 0.147, 0.3869], ["Pr", 0.1843, 0.75, 0.8058], ["O", 0.3048, 0.8796, 0.3266], ["O", 0.4041, 0.0564, 0.6785], ["O", 0.2048, 0.214, 0.5749], ["O", 0.6173, 0.9497, 0.0641], ["O", 0.0841, 0.7224, 0.6217], ["O", 0.8673, 0.3498, 0.7952], ["Al", 0.5612, 0.9018, 0.1913], ["O", 0.2659, 0.8943, 0.7131], ["O", 0.6266, 0.6763, 0.3702], ["O", 0.8793, 0.27, 0.2142], ["O", 0.5498, 0.2344, 0.8553], ["O", 0.1374, 0.5987, 0.0502], ["Al", 0.7398, 0.3124, 0.1434], ["Pr", 0.3436, 0.9126, 0.5408], ["Al", 0.7911, 0.4427, 0.8817], ["Pr", 0.0753, 0.919, 0.2622], ["O", 0.6391, 0.4628, 0.8313], ["O", 0.0277, 0.7165, 0.371], ["Al", 0.8206, 0.6879, 0.6417], ["Pr", 0.5521, 0.5485, 0.2357], ["O", 0.2263, 0.0727, 0.1854], ["Al", 0.5927, 0.3564, 0.929], ["O", 0.9072, 0.5507, 0.6466], ["Al", 0.03, 0.5606, 0.3689], ["O", 0.3565, 0.4425, 0.6562], ["O", 0.3086, 0.6192, 0.2607], ["O", 0.5004, 0.4408, 0.413], ["Al", 0.0657, 0.2261, 0.6382], ["Pr", 0.5998, 0.1178, 0.7096], ["O", 0.315, 0.1002, 0.8915], ["Al", 0.085, 0.7378, 0.0673], ["O", 0.7552, 0.028, 0.6409], ["O", 0.901, 0.5364, 0.9255], ["O", 0.4313, 0.642, 0.5224], ["O", 0.689, 0.1774, 0.0913], ["O", 0.9695, 0.0423, 0.1284], ["O", 0.0975, 0.1343, 0.38], ["Pr", 0.3049, 0.4984, 0.4435], ["O", 0.7697, 0.0073, 0.8812], ["O", 0.3619, 0.6439, 0.8189], ["O", 0.6933, 0.8916, 0.2755], ["Pr", 0.5618, 0.4737, 0.6171], ["Pr", 0.822, 0.3379, 0.4006], ["Al", 0.3637, 0.9764, 0.81], ["O", 0.2851, 0.3043, 0.3613], ["O", 0.4777, 0.0296, 0.2182], ["O", 0.7032, 0.6413, 0.1294], ["Pr", 0.9095, 0.9506, 0.7464], ["O", 0.8584, 0.7565, 0.7686], ["O", 0.5102, 0.2584, 0.5892], ["Pr", 0.7217, 0.9516, 0.4716]]}, "run_times": ["r²SCAN and HSE06 on the channel's crystal in our DFT code (4 atoms): 11 s on 16 vCPUs (Intel Xeon).", "melt, quench and vibrations of the glass with PET-MAD, 6 runs (105 atoms): 2,364 to 2,852 s each on 4 vCPUs (AMD EPYC).", "r²SCAN relaxation of the glass in our DFT code, 6 runs (105 atoms): 169 to 544 s each on 16 vCPUs (AMD EPYC, Intel Xeon).", "levels of the glass in our DFT code, once with HSE06 and twice with dielectric-dependent PBE0, 6 runs (105 atoms): 219 to 388 s each on 16 vCPUs (AMD EPYC, Intel Xeon).", "melt and quench of the insulator on the channel with PET-MAD, 10 runs (287 atoms): 697 to 2,554 s each on 16 vCPUs (AMD EPYC, Intel Xeon).", "r²SCAN relaxation of the stack in our DFT code, 10 runs (377 atoms): 409 to 869 s each on 16 vCPUs (AMD EPYC)."]}